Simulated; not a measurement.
{"formula": "AgCo2GaF8", "space_group": "C2/m", "property": "orbital make-up of the electronic states", "method": {"name": "r²SCAN+U (U = 2.3 eV on Co), with Löwdin's projections of the states", "program": "our DFT code", "known_error": "In our tests on eleven compounds of Cr to Ni, VASP's U, which acts on other orbitals than our DFT code's, gave the d states 1 to 9 points more of the valence edge, in one made the lowest empty state another band's, and moved the d states' centre up by up to 0.4 eV and the anion's p down by up to 0.6 in the five where those were compared, while another choice of orbitals often changes a share by 10 to 60% of itself."}, "notes": ["Our DFT code projects the states on free atoms' orbitals, made orthogonal by Löwdin's method, and our own script averages over energy, so counts and shares are approximate.", "A shell's centre is the mean energy of the middle 80% of its filled states, over all its element's atoms, and its marks are the means around their 10% and 90% points. Its count includes its share of the bonds, so a formally empty shell has one too.", "What a shell has below the lowest energy that is counted, as in the 2s bands of N, O and F, is left out, so its count can be short.", "Energies are from the valence-band top, and states are counted down to −12 eV, or −17 for Ga 4s. A shell may have gaps between its marks, so its centre is a mean and needn't be a level. Weight in a distant band can pull a mark far out, and the centre too.", "The U lowers the filled states of the shell that it acts on and raises the empty ones, so these figures depend on its size.", "The shares of the highest filled and the lowest empty state are means over any states that are degenerate with them. Those within 0.3 eV can differ, since a flatter band nearby can outweigh that state.", "The remaining notes are on the crystal's structure and ground state.", "In our tests on five chlorides and bromides, the gap in r²SCAN with a U was up to 1.5 eV too narrow. We have tested no fluoride, whose gap may be several eV too narrow.", "r²SCAN+U can choose the wrong magnetic order, or give one to a crystal that really has none.", "With a U, an order of the d orbitals can distort a crystal far more than it really does."], "caution": "Some of these results are doubtful; see the notes after them.", "structure": {"cell": {"a": 6.673, "b": 6.845, "c": 6.606, "beta": 90.35}, "sites": [["Ag", "2a", 0, 0, 0], ["Co", "4i", 0.4992, 0, 0.2511], ["Ga", "2c", 0, 0, 0.5], ["F", "4g", 0, 0.3266, 0], ["F", "4h", 0, 0.2864, 0.5], ["F", "4i", 0.2021, 0, 0.6989], ["F", "4i", 0.2027, 0, 0.3039]], "relaxed_in": "r²SCAN+U (U = 2.3 eV on Co)", "starting_structure": "a calculated one from the Alexandria database"}, "values": {"filled_shells": {"Ag 4d": {"electrons_per_atom": 9.9, "centre_eV": -1.14, "lower_mark_eV": -3.1, "upper_mark_eV": -0.3}, "Co 3d": {"electrons_per_atom": 7.1, "centre_eV": -3.68, "lower_mark_eV": -6.6, "upper_mark_eV": -1.7}, "Ga 4s": {"electrons_per_atom": 0.4, "centre_eV": -8.9, "lower_mark_eV": -9.1, "upper_mark_eV": -6.8}, "Ga 4p": {"electrons_per_atom": 0.5, "centre_eV": -6.8, "lower_mark_eV": -7.7, "upper_mark_eV": -4.6}, "F 2p": {"electrons_per_atom": 5.7, "centre_eV": -5.29, "lower_mark_eV": -7.2, "upper_mark_eV": -3.5}}, "shares_within_0.3_eV_of_the_valence_band_top_percent": {"Ag 4d": 76, "F 2p": 19, "Co 3d": 2, "the rest": 3}, "shares_within_0.3_eV_of_the_conduction_band_bottom_percent": {"Ga 4s": 13, "Co 3d": 12, "F 2p": 3, "Ga 4p": 1, "Ag 4d": 1, "the rest": 70}, "shares_of_the_highest_filled_state_percent": {"Ag 4d": 74, "F 2p": 23, "Co 3d": 1, "the rest": 2}, "shares_of_the_lowest_empty_state_percent": {"Ga 4s": 15, "F 2p": 1, "Ag 4d": 1, "Co 3d": 1, "the rest": 82}}, "ground_state": {"method": "r²SCAN+U", "program": "our DFT code", "energy_above_hull_meV_per_atom": 75, "magnetic_order": "antiferromagnetic"}, "notes_on_the_results": {"notes": ["The rest of the states lies in shells that aren't named, such as most elements' outer s, or in no orbital, as between the atoms. At the conduction-band bottom it is so large that the named shells are a poor description. Most metals' empty p shells aren't projected on, so their neighbours' counts and shares take in part of that weight.", "The remaining notes are on the crystal's structure and ground state.", "The crystal's structure is within 0.1 Å of space group Cmmm.", "The crystal's relaxation began in space group Cmmm with 12 atoms in the primitive cell, and didn't keep that symmetry.", "The electrons with a U may settle in several states, and this is the lowest that a search found in this cell."]}, "run_times": {"this_property": ["Our DFT code, r²SCAN+U single point with density of states (12 atoms, 144 k-points, 1,296-point k-mesh for the density of states, spin-polarised): 78 s on 16 vCPUs (AMD EPYC)."]}}